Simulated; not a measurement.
{"material": "amorphous SiO₂/largely crystalline HfO₂ with an oxide layer of Gd, at 10.9×10¹⁴ cations/cm²", "family": "thinner and thicker dipole layers between amorphous silica and largely crystalline hafnia", "design": {"dopant": "Gd", "codopant": null, "share": 50, "cations": 12}, "added_cations_1e14_per_cm2": {"Gd": 10.88}, "method": "Learned potentials made this structure. NEP89 quenched the two films, and PET-MAD relaxed them, and then, with every mass set to 25 u, melted the middle of the stack at 5000 K, held it at 3200 K for 4.5 ps, cooled it to 1400 K in 9 ps and then to 100 K, and relaxed it. r²SCAN in VASP at 420 eV (PAW, Γ point, dipole correction) then relaxed it for up to 12 steps, towards 0.12 eV/Å. Atoms tagged 0 stayed where the potentials put them, and those tagged 2 moved as one body. A threshold shift is the vacuum step of a blank, which is the same stack with a layer of HfO₂, less this stack's. The learned potential is poor for open 4f shells, so it melted Y in place of Gd, and only the DFT relaxation tells the two apart. There Gd is trivalent, with its 4f electrons held in the core, so their levels are left out of the gap. Our DFT code has no PAW file of Eu, Gd or Yb with 4f in the core, so VASP calculated these cells. The undoped ones are our DFT code's. The blank's layer has as many cations as this one. What HSE06 adds to the blank is taken from a blank with eight. No cell was tested for whether bonds still join the silica to the hafnia.", "check_against_measurements": "At this dose the method failed its check. With La, Al and Y, mean shifts from the blank were 0.37 V off, where predicting no shift gives 0.29, though the three came out in the measured order. From the stack with no layer, which wasn't the check's zero, they were 0.20 V off. The measured values were interpolated or scaled from other doses, and the other elements and quantities are unchecked at this one. Measured with Gd alone, in other stacks: about −0.35 V from a cap of unknown dose, though +0.11 V without the gate's silicon overlayer (Caraveo-Frescas et al., Applied Physics Letters, 2012).", "limits": "There is no silicon channel, gate metal or fixed charge, and the layer was put at the interface by hand. The potentials have no explicit long-range electrostatics. PET-MAD's energies favour large dipoles more than r²SCAN's do, so it probably exaggerates differences between layers. The slab's free faces can set its gap. The melt's height is fixed by an assumed volume for each oxide, which the added thickness mostly repeats.", "note": "This is one small glass. Its step scatters from glass to glass by 0.6 to 1.2 V, depending on the layer, so only the mean of many is a prediction. A state's shares are of its weight inside VASP's PAW spheres, and another division would give other shares.", "zero_of_the_shifts": "The blank only adds HfO₂ to HfO₂, which should shift nothing, yet its vacuum step lies 0.41 ± 0.05 V from that of the stack with no layer, for an unknown cause. So the zero of these shifts is unsure by about that much, and those from the blank were mostly more negative than the measured ones.", "threshold_shift_of_all_cells_V": {"mean": -0.701, "standard_error": 0.078, "cells": 128, "mean_from_the_stack_with_no_layer": -0.291}, "r2SCAN": {"vacuum_step_hafnia_less_silica_eV": -2.315, "slab_gap_eV": 3.336, "highest_filled_state_shares": {"O": 0.94, "Si": 0.01, "Hf": 0.0, "Gd": 0.05}, "lowest_empty_state_shares": {"O": 0.15, "Si": 0.0, "Hf": 0.85, "Gd": 0.0}, "threshold_shift_V": -0.007, "largest_force_left_eV_per_angstrom": 0.442, "dopants": {"Gd": {"effective_coordination_number": 5.13, "oxygen_bond_angstrom": 2.283, "share_of_its_oxygens_on_Si": 0.55, "share_of_its_oxygens_on_Hf": 0.4}}, "Si_O_Si_bridges": 37, "oxygens_on_one_Si": 21, "O_O_bonds": 0}, "structure_from_the_learned_potentials": {"cell_angstrom": [10.5, 10.5, 31.0], "elements": "O O O O O Si Si O Si Si Si Si O O O O O O Si O O O Si O Si Si O Si Si O O O O O O Si O O O O Si O O O O Si Si Si O O O Si Si Si O O O O O O O Si O O O Si O O Si Si O O Hf Hf O Hf Hf O Hf O O O O O Hf O O O O Hf O O Hf Hf Hf Hf Hf O Hf O O Hf Hf O O O O O O O O Hf O O Hf O Hf O O O O O Hf O O Hf O O O O O Hf O O O O Hf O Hf O O O Hf O Gd Gd O O O Gd O O Gd O Gd O Gd Gd Gd O O O O O O Gd Gd O O Gd O O Gd O", "tags": "111000101010110100111100010011000101110011101011010100111101110001110000212121122211121111122121111122212111222222222221211111122122211121121222111111111111111111111111111111", "positions_angstrom": [[7.673, 0.409, 10.281], [1.301, 7.796, 10.176], [0.058, 5.382, 11.309], [3.056, 2.138, 5.458], [9.836, 2.84, 7.751], [6.588, 8.017, 8.708], [3.178, 5.802, 12.215], [6.633, 6.939, 7.504], [2.936, 8.234, 9.562], [5.746, 5.693, 7.016], [7.881, 2.52, 13.827], [9.728, 3.36, 6.197], [9.751, 9.354, 10.352], [2.708, 7.167, 13.034], [7.892, 8.933, 8.553], [1.701, 10.164, 11.154], [4.562, 0.267, 6.626], [6.863, 2.815, 7.691], [6.01, 6.946, 11.794], [3.106, 1.742, 10.736], [0.276, 8.788, 12.718], [6.417, 7.389, 10.235], [1.737, 2.535, 6.292], [1.404, 1.349, 7.368], [3.181, 6.99, 6.871], [1.038, 5.926, 10.225], [0.522, 5.616, 8.7], [4.098, 9.515, 7.492], [0.553, 8.987, 11.176], [1.916, 1.682, 14.945], [2.936, 9.624, 8.644], [5.341, 8.984, 8.382], [10.031, 4.957, 6.322], [0.867, 1.821, 12.386], [1.696, 6.51, 6.47], [1.586, 1.318, 11.043], [3.827, 8.383, 10.832], [5.932, 3.487, 17.543], [3.284, 7.019, 8.506], [5.412, 4.876, 8.377], [3.196, 9.745, 15.886], [0.598, 1.71, 9.827], [4.554, 2.715, 12.681], [1.871, 3.975, 7.061], [5.393, 0.559, 11.558], [6.883, 3.196, 6.096], [1.755, 2.988, 15.884], [4.628, 2.03, 11.259], [3.531, 8.483, 6.37], [2.484, 4.611, 13.03], [0.426, 2.668, 5.336], [8.235, 5.647, 13.68], [5.512, 3.273, 8.491], [0.095, 1.511, 8.324], [8.418, 4.054, 13.46], [7.436, 6.405, 12.465], [2.578, 5.681, 10.652], [7.463, 6.093, 15.046], [6.562, 4.777, 5.967], [5.637, 8.118, 12.887], [7.582, 9.988, 12.85], [8.676, 10.049, 9.376], [9.449, 0.382, 8.226], [4.343, 6.039, 6.291], [8.344, 2.953, 5.489], [7.058, 0.542, 11.788], [5.413, 2.79, 10.033], [4.817, 5.836, 11.934], [0.892, 5.282, 7.162], [4.426, 1.811, 6.249], [4.299, 2.592, 7.672], [5.72, 2.302, 5.401], [7.382, 1.825, 25.234], [0.554, 8.358, 21.478], [2.13, 0.681, 25.653], [0.45, 2.76, 21.523], [3.882, 1.831, 25.233], [7.684, 6.566, 21.024], [5.863, 5.681, 20.427], [2.126, 5.935, 25.661], [0.379, 3.084, 23.654], [9.13, 8.374, 25.602], [0.049, 6.549, 20.714], [9.152, 9.306, 21.855], [3.961, 3.073, 21.41], [5.634, 0.681, 25.656], [9.363, 0.419, 17.92], [2.046, 4.279, 22.02], [7.103, 8.547, 16.588], [7.571, 2.858, 21.524], [4.346, 10.483, 14.978], [0.377, 5.61, 23.846], [3.877, 7.085, 25.231], [9.082, 5.352, 19.831], [9.13, 9.742, 24.124], [1.858, 5.534, 20.392], [7.213, 8.45, 21.452], [5.692, 4.376, 22.06], [5.991, 2.007, 18.862], [9.196, 1.547, 21.74], [9.127, 5.933, 25.664], [0.379, 1.828, 25.234], [5.631, 9.746, 24.128], [0.291, 9.239, 19.681], [5.629, 5.937, 25.66], [2.049, 9.649, 22.042], [3.949, 2.562, 19.208], [2.35, 10.36, 17.149], [7.382, 0.36, 23.836], [5.629, 3.123, 25.608], [9.13, 3.119, 25.616], [2.129, 9.748, 24.124], [2.126, 8.376, 25.597], [0.378, 8.336, 23.644], [7.38, 7.082, 25.233], [0.378, 0.363, 23.838], [9.129, 4.492, 24.141], [7.389, 3.082, 23.655], [5.626, 8.377, 25.603], [7.599, 9.35, 19.695], [3.88, 8.337, 23.645], [3.488, 9.512, 19.6], [9.936, 2.346, 18.135], [9.164, 4.173, 21.905], [5.499, 0.383, 18.041], [3.841, 8.836, 21.42], [2.338, 1.878, 21.264], [7.384, 8.332, 23.646], [3.878, 5.609, 23.848], [0.289, 1.518, 19.781], [3.883, 0.363, 23.84], [5.629, 4.497, 24.138], [2.131, 3.122, 25.608], [5.636, 9.654, 22.048], [8.627, 6.607, 18.368], [5.701, 2.019, 21.017], [0.378, 7.084, 25.23], [8.955, 4.032, 18.011], [9.168, 0.157, 20.088], [9.128, 0.676, 25.654], [7.271, 4.259, 19.987], [7.381, 5.609, 23.847], [2.126, 4.495, 24.137], [3.881, 3.085, 23.651], [3.967, 4.509, 17.95], [4.521, 2.215, 14.707], [3.84, 8.427, 16.7], [6.639, 2.567, 14.83], [2.423, 7.335, 21.103], [2.448, 0.972, 19.045], [9.765, 6.134, 13.81], [9.496, 9.056, 15.086], [7.342, 5.236, 17.103], [2.142, 9.329, 14.676], [5.643, 8.761, 18.107], [0.373, 4.085, 19.902], [0.416, 4.031, 13.125], [0.237, 0.339, 14.117], [9.199, 8.694, 17.299], [2.342, 5.97, 18.516], [7.477, 2.011, 12.326], [1.284, 2.502, 17.43], [7.951, 1.806, 19.599], [3.916, 4.845, 20.302], [9.22, 1.807, 14.392], [3.727, 9.118, 12.824], [2.095, 8.153, 18.165], [5.617, 6.06, 18.386], [5.361, 7.63, 20.634], [7.422, 8.515, 14.396], [0.733, 4.069, 15.32], [3.306, 3.529, 16.112], [0.749, 7.515, 14.553], [0.608, 7.747, 16.781]]}, "structure_after_r2SCAN": {"cell_angstrom": [10.5, 10.5, 31.0], "elements": "O O O O O Si Si O Si Si Si Si O O O O O O Si O O O Si O Si Si O Si Si O O O O O O Si O O O O Si O O O O Si Si Si O O O Si Si Si O O O O O O O Si O O O Si O O Si Si O O Hf Hf O Hf Hf O Hf O O O O O Hf O O O O Hf O O Hf Hf Hf Hf Hf O Hf O O Hf Hf O O O O O O O O Hf O O Hf O Hf O O O O O Hf O O Hf O O O O O Hf O O O O Hf O Hf O O O Hf O Gd Gd O O O Gd O O Gd O Gd O Gd Gd Gd O O O O O O Gd Gd O O Gd O O Gd O", "tags": "111000101010110100111100010011000101110011101011010100111101110001110000212121122211121111122121111122212111222222222221211111122122211121121222111111111111111111111111111111", "positions_angstrom": [[7.737, 0.477, 10.25], [1.318, 7.785, 10.146], [0.133, 5.52, 11.42], [3.056, 2.138, 5.458], [9.836, 2.84, 7.751], [6.588, 8.017, 8.708], [3.241, 5.803, 12.169], [6.633, 6.939, 7.504], [2.95, 8.234, 9.546], [5.746, 5.693, 7.016], [8.083, 2.68, 13.753], [9.728, 3.36, 6.197], [9.757, 9.326, 10.334], [2.813, 7.151, 13.037], [7.892, 8.933, 8.553], [1.743, 10.126, 11.017], [4.562, 0.267, 6.626], [6.863, 2.815, 7.691], [6.053, 6.936, 11.709], [3.226, 1.672, 10.73], [0.36, 8.813, 12.683], [6.425, 7.389, 10.182], [1.737, 2.535, 6.292], [1.404, 1.349, 7.368], [3.181, 6.99, 6.871], [1.061, 5.959, 10.217], [0.522, 5.616, 8.7], [4.098, 9.515, 7.492], [0.581, 8.982, 11.135], [1.878, 2.222, 14.729], [2.936, 9.624, 8.644], [5.341, 8.984, 8.382], [10.031, 4.957, 6.322], [0.976, 1.746, 12.284], [1.696, 6.51, 6.47], [1.69, 1.265, 10.94], [3.88, 8.358, 10.791], [6.162, 3.893, 17.337], [3.284, 7.019, 8.506], [5.412, 4.876, 8.377], [3.343, 10.001, 15.721], [0.665, 1.743, 9.796], [4.702, 2.875, 12.591], [1.871, 3.975, 7.061], [5.534, 0.626, 11.627], [6.883, 3.196, 6.096], [1.878, 3.516, 15.694], [4.729, 2.052, 11.245], [3.531, 8.483, 6.37], [2.621, 4.536, 12.919], [0.426, 2.668, 5.336], [8.116, 5.727, 13.584], [5.512, 3.273, 8.491], [0.095, 1.511, 8.324], [8.649, 4.217, 13.401], [7.462, 6.281, 12.217], [2.604, 5.693, 10.618], [7.09, 5.984, 14.81], [6.562, 4.777, 5.967], [5.811, 8.149, 12.786], [7.818, 10.114, 12.793], [8.685, 10.042, 9.362], [9.449, 0.382, 8.226], [4.343, 6.039, 6.291], [8.344, 2.953, 5.489], [7.207, 0.662, 11.774], [5.49, 2.778, 10.016], [4.855, 5.858, 11.864], [0.892, 5.282, 7.162], [4.426, 1.811, 6.249], [4.299, 2.592, 7.672], [5.72, 2.302, 5.401], [7.621, 2.256, 24.951], [0.784, 8.825, 21.225], [2.368, 1.113, 25.37], [0.648, 3.214, 21.271], [4.12, 2.263, 24.95], [7.889, 6.997, 20.818], [6.086, 6.113, 20.203], [2.365, 6.366, 25.378], [0.618, 3.516, 23.372], [9.368, 8.806, 25.319], [0.293, 7.008, 20.529], [9.384, 9.751, 21.6], [4.178, 3.48, 21.146], [5.873, 1.113, 25.373], [9.55, 0.823, 17.7], [2.291, 4.714, 21.784], [7.369, 8.491, 16.421], [7.758, 3.298, 21.247], [4.432, 10.781, 14.807], [0.616, 6.042, 23.563], [4.116, 7.516, 24.948], [9.331, 5.771, 19.649], [9.369, 10.174, 23.841], [2.094, 5.967, 20.188], [7.447, 8.873, 21.195], [5.925, 4.783, 21.802], [6.183, 2.379, 18.583], [9.389, 1.997, 21.487], [9.366, 6.364, 25.381], [0.617, 2.259, 24.951], [5.87, 10.178, 23.845], [0.533, 9.748, 19.456], [5.868, 6.369, 25.377], [2.294, 10.081, 21.786], [4.166, 2.938, 18.953], [2.454, 10.706, 16.899], [7.621, 0.791, 23.553], [5.868, 3.555, 25.325], [9.369, 3.551, 25.333], [2.367, 10.18, 23.842], [2.365, 8.808, 25.314], [0.617, 8.768, 23.361], [7.619, 7.514, 24.95], [0.617, 0.795, 23.555], [9.368, 4.924, 23.858], [7.628, 3.514, 23.372], [5.864, 8.809, 25.32], [7.856, 9.762, 19.44], [4.119, 8.768, 23.362], [3.792, 10.051, 19.363], [10.04, 2.749, 17.852], [9.379, 4.602, 21.659], [5.817, 0.774, 17.673], [4.091, 9.323, 21.141], [2.522, 2.34, 21.008], [7.623, 8.763, 23.363], [4.117, 6.041, 23.565], [0.427, 2.024, 19.516], [4.122, 0.794, 23.557], [5.868, 4.929, 23.855], [2.37, 3.554, 25.325], [5.889, 10.099, 21.78], [8.905, 7.06, 18.27], [5.919, 2.449, 20.761], [0.616, 7.516, 24.947], [9.198, 4.491, 17.825], [9.369, 0.612, 19.846], [9.367, 1.108, 25.371], [7.501, 4.722, 19.756], [7.62, 6.04, 23.564], [2.365, 4.927, 23.854], [4.12, 3.516, 23.368], [4.186, 4.938, 17.708], [4.73, 2.487, 14.628], [4.039, 8.756, 16.572], [6.867, 2.715, 14.77], [2.655, 7.868, 20.66], [2.558, 1.405, 18.791], [9.347, 6.725, 13.976], [9.714, 9.339, 15.029], [7.526, 5.763, 16.939], [2.304, 9.461, 14.555], [5.888, 9.101, 17.883], [0.626, 4.57, 19.729], [0.575, 3.863, 13.021], [0.44, 0.45, 14.123], [9.441, 9.032, 17.186], [2.514, 6.312, 18.309], [7.668, 2.14, 12.266], [1.414, 2.981, 17.222], [8.144, 2.25, 19.333], [4.139, 5.246, 20.084], [9.466, 2.05, 14.292], [3.903, 9.164, 12.754], [2.314, 8.519, 18.068], [5.802, 6.506, 18.216], [5.58, 8.06, 20.421], [7.804, 8.516, 14.196], [0.885, 4.678, 15.163], [3.45, 3.952, 15.897], [0.894, 7.5, 14.492], [0.838, 8.01, 16.682]]}, "run_times": ["melt and quench of 2 cells with the learned potential PET-MAD, 64 runs (174 atoms): 2,160 to 6,438 s each on 4 vCPUs (AMD EPYC, Intel Xeon).", "r²SCAN relaxation in VASP, 128 runs (174 atoms): 1,332 to 7,507 s each on 16 vCPUs (AMD EPYC, Intel Xeon).", "HSE06 single point in VASP, 4 runs (174 atoms): 1,498 to 1,744 s each on 16 vCPUs (AMD EPYC)."]}